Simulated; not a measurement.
{"formula": "Rh3GeB", "space_group": "P4/mbm", "property": "optical response and colour of a metal", "method": {"name": "r²SCAN", "program": "dft", "known_error": "In our tests on 21 metals, its reflectance near 633 nm missed the measured one by 4 percentage points in the median, but by 19 to 28 in copper, TiN and AuAl₂, and in an earlier test by 38 in VN."}, "notes": ["The spectrum is that of independent particles, without local fields or spin–orbit coupling. The free electrons' damping isn't calculated, but taken as 0.1 eV. The transitions between bands are smeared by 0.1 eV, and their lifetimes, which would smooth peaks and dips, are left out.", "A reflectance is a flat surface's at normal incidence, and the colour is that of its mirror reflection in daylight. They and ε are means over polarisations. The film is free-standing and has that mean ε, and the sunlight is AM1.5G. The sphere is far smaller than the wavelength, and a value for a range is a mean over photon energy.", "The lowest plasmon is taken as the first energy at which ε₁ rises through zero with an ε₂ under 2, or under 5 if that zero is sharp. The strongest peak of energy loss can lie far higher. Over 8 eV ε₁ often grazes zero, so the plasmon can be many eV wide, and another zero could have counted. Its energy hasn't been tested against measurement."], "values": {"unscreened_plasma_energy_of_free_electrons_eV": 1.55, "least_unscreened_plasma_energy_over_polarisations_eV": 1.21, "polarisation_of_plasmon_and_onset": "across c", "lowest_plasmon_eV": 16.16, "interband_onset_eV": null, "reflectance_percent": {"450 nm": 53, "550 nm": 53, "633 nm": 54, "650 nm": 55}, "permittivity_at_633_nm": {"ε1": 4.6, "ε2": 24}, "interband_ε2": {"0.5 eV": 35, "0.75 eV": 39, "1 eV": 34, "1.25 eV": 24, "1.5 eV": 31, "2 eV": 23, "3 eV": 15, "5 eV": 11}, "colour_CIELAB": {"L*": 78, "a*": 1, "b*": 1, "C*": 2}, "sunlight_absorbed_by_an_opaque_piece_percent": 46, "daylight_through_a_10_nm_film_percent": 20, "width_of_hyperbolic_range_eV": 0.0, "absorption_of_a_small_sphere_in_water_um2_per_um3": {"400 to 700 nm": 13, "700 to 1350 nm": 3.4}, "mean_interband_ε2_from_800_to_2500_nm": 32}, "structure": {"cell": {"a": 5.616, "c": 4.133}, "sites": [["Rh", "2a", 0, 0, 0], ["Rh", "4h", 0.174, 0.674, 0.5], ["Ge", "2d", 0, 0.5, 0], ["B", "2b", 0, 0, 0.5]], "relaxed_in": "r²SCAN", "starting_structure": "a calculated one from the Open Quantum Materials Database"}, "ground_state": {"method": "r²SCAN", "program": "dft", "energy_above_hull_meV_per_atom": 55, "magnetic_order": "none"}, "notes_on_the_results": {"notes": ["The free electrons' plasma energy is 1.55 eV (1.7 across c and 1.2 along c). The plasmon is given for light polarised across c, where the crystal conducts best. That polarisation's ε₁ first rises through zero at 0.20 eV, but with an ε₂ of 93 that is too damped to count as a plasmon. The lowest zero that is sharp, or has little loss, is the plasmon at 16.16 eV.", "Up to 8 eV, the mean ε₂ of the transitions between bands has local peaks of 34 at 1.6 eV and 13 at 4.6 eV. For light polarised across c, the ε₂ of the transitions between bands is already over 1 at 0.3 eV, the lowest energy that is looked at, so no onset is given. A clear window, in which it stays under 1 just above the plasmon, is looked for only where the plasmon lies under 5 eV.", "At 633 nm, depending on the polarisation, it reflects 55% across c and 53% along c, a contrast of 2 points.", "The absorption of a small sphere of it in water has no strong, clear peak between 0.5 and 5 eV, but rises to 41 μm² per μm³ by 5 eV. The sphere's plasmon needs ε₁ near −3.5 and a small ε₂.", "From 5.24 eV to 6.21 eV, ε₁ is negative for one polarisation and positive for another, and that is the widest of several such stretches. But to count as hyperbolic it has to be larger in size than ε₂ in both, and no such range is 0.05 eV wide. Within that stretch it comes nearest at 5.80 eV, where ε is −2.9 + 9.5i across c and 4.3 + 9.7i along c."]}, "run_times": {"this_property": ["r²SCAN single point with independent-particle optics (10 atoms, 448 k-points, 112-point k-mesh for the optics, 141 bands, k·p interpolation between the k-points): 85 s on 4 vCPUs (AMD EPYC)."]}}